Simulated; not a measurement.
{"formula": "Y2PtSi", "space_group": "P2_1/m", "property": "Bader charges", "method": {"name": "r²SCAN, with Bader's analysis of the density", "program": "our DFT code", "known_error": "In our tests on over 100 crystals, our DFT code's and VASP's mean charges of an element differed by 0.01 e in the median, and by about 0.3 e at most, in perchlorates, where our DFT code's match a calculation with all the electrons."}, "notes": ["A Bader charge is not an oxidation state: in a salt it's usually smaller, and in an alloy it also counts how the atoms share the space.", "Our own script averages the atoms' charges, and gives any maximum of the density on a bond between two like atoms of a non-metal or metalloid to those atoms.", "Electrons between the atoms, as in an electride, count as an atom's unless the density has a maximum there.", "The values leave out spin–orbit coupling."], "values": {"mean_charges_e": {"Y": 1.72, "Pt": -2.06, "Si": -1.37}, "mean_basin_volumes_Å3": {"Y": 15.9, "Pt": 30.7, "Si": 27.6}}, "structure": {"cell": {"a": 5.769, "b": 4.224, "c": 7.894, "beta": 110.59}, "sites": [["Y", "2e", 0.2172, 0.25, 0.4406], ["Y", "2e", 0.2216, 0.25, 0.9163], ["Pt", "2e", 0.6394, 0.25, 0.2855], ["Si", "2e", 0.662, 0.25, 0.7907]], "relaxed_in": "r²SCAN", "starting_structure": "a calculated one from the Alexandria database"}, "ground_state": {"method": "r²SCAN", "program": "our DFT code", "energy_above_hull_meV_per_atom": 0, "magnetic_order": "none"}, "run_times": {"this_property": ["Our DFT code, r²SCAN single point with Bader charges (8 atoms, 490 k-points): 8 s on 16 vCPUs (AMD EPYC)."]}}